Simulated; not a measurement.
{"material": "amorphous SiO₂/largely crystalline HfO₂ with an oxide layer of 75% Ce and 25% V", "family": "dipole layers between amorphous silica and largely crystalline hafnia", "design": {"dopant": "V", "codopant": "Ce", "share": 75}, "added_cations_1e14_per_cm2": {"Ce": 5.44, "V": 1.81}, "method": "Learned potentials made this structure. NEP89 quenched the two films, and PET-MAD relaxed them, and then, with every mass set to 25 u, melted the middle of the stack at 5000 K, held it at 3200 K for 4.5 ps, cooled it to 1400 K in 9 ps and then to 100 K, and relaxed it. r²SCAN at 500 eV (PAW, Γ point, dipole correction) then relaxed it for up to 12 steps, towards 0.12 eV/Å. Atoms tagged 0 stayed where the potentials put them, and those tagged 2 moved as one body. The undoped stacks' and crystalline oxides' values were calculated beforehand in the DFT code, with the same PAW files. A threshold shift is the vacuum step of a blank, which is the same stack with a layer of HfO₂, less this stack's.", "check_against_measurements": "This method missed its check: for six elements, differences between mean shifts were 0.32 V off, where 0.25 was allowed and predicting no change gives 0.44. That supports a large change's direction, and not its size. The other quantities are unchecked. No measured shift was compared for Ce. No measured shift was compared for V.", "limits": "There is no silicon channel, gate metal or fixed charge, and the layer was put at the interface by hand. The potentials have no explicit long-range electrostatics. PET-MAD's energies favour large dipoles more than r²SCAN's do, so it probably exaggerates differences between layers. The slab's free faces can set its gap. The melt's height is fixed by an assumed volume for each oxide, which the added thickness mostly repeats.", "note": "This is one small glass. Its step scatters from glass to glass by 0.6 to 1.2 V, depending on the layer, so only the mean of many is a prediction. A state's shares are as the DFT code divides it among the atoms, and another division would give other shares.", "zero_of_the_shifts": "The blank only adds HfO₂ to HfO₂, which should shift nothing, yet its vacuum step lies 0.26 ± 0.05 V from that of the stack with no layer, for an unknown cause. So the zero of these shifts is unsure by about that much, and those from the blank were mostly more negative than the measured ones.", "threshold_shift_of_all_cells_V": {"mean": -0.461, "standard_error": 0.061, "cells": 122, "mean_from_the_stack_with_no_layer": -0.198}, "r2SCAN": {"vacuum_step_hafnia_less_silica_eV": -0.35, "slab_gap_eV": 0.669, "highest_filled_state_shares": {"O": 0.96, "Si": 0.0, "Hf": 0.04, "Ce": 0.0, "V": 0.0}, "lowest_empty_state_shares": {"O": 0.04, "Si": 0.0, "Hf": 0.0, "Ce": 0.96, "V": 0.0}, "threshold_shift_V": -1.479, "largest_force_left_eV_per_angstrom": 0.069, "dopants": {"Ce": {"effective_coordination_number": 4.85, "oxygen_bond_angstrom": 2.244, "share_of_its_oxygens_on_Si": 0.4, "share_of_its_oxygens_on_Hf": 0.64}, "V": {"effective_coordination_number": 4.12, "oxygen_bond_angstrom": 1.761, "share_of_its_oxygens_on_Si": 0.0, "share_of_its_oxygens_on_Hf": 1.0}}, "Si_O_Si_bridges": 42, "oxygens_on_one_Si": 12, "O_O_bonds": 0}, "structure_from_the_learned_potentials": {"cell_angstrom": [10.5, 10.5, 30.0], "elements": "O O Si O O Si O O O O Si Si O Si O O Si Si Si O Si O O O Si Si O O O O Si Si O O O O Si O O O O O Si O Si Si O Si O O O O Si O O O O O O O O Si O Si Si Si O O Si O O O O O Hf O O O O O O Hf Hf Hf Hf O Hf Hf O O O O O O O Hf O Hf O O O O O O Hf O Hf Hf O O Hf O Hf O O O O O Hf Hf Hf O O Hf O O O Hf O O O Hf Hf O O Hf O O O O Hf Hf O O O O Ce O O O O O O O Ce O V O O O O Ce Ce V O Ce O O Ce", "tags": "1001110011011110011100101001010001101000000101000011000101100111111101012112212121111221111122222121122112221122212211111111222211122122121122221111111111111111111111111", "positions_angstrom": [[3.13, 4.046, 11.925], [4.109, 6.675, 7.598], [1.584, 4.051, 8.121], [8.776, 0.195, 12.359], [1.425, 2.019, 11.242], [1.687, 3.679, 11.296], [2.352, 7.379, 5.845], [8.678, 5.124, 7.739], [2.214, 9.426, 17.922], [8.847, 3.595, 9.873], [1.629, 8.667, 6.566], [7.698, 7.254, 12.302], [0.285, 9.405, 13.554], [2.593, 10.179, 8.686], [6.22, 0.099, 12.349], [1.655, 8.47, 8.192], [7.398, 9.168, 8.654], [0.599, 4.876, 13.944], [7.459, 0.258, 11.341], [4.797, 4.788, 13.775], [3.836, 0.393, 6.423], [2.869, 3.189, 7.654], [4.826, 5.955, 11.338], [0.127, 3.354, 7.957], [3.892, 5.374, 12.532], [7.943, 5.652, 6.374], [7.91, 9.407, 5.554], [0.289, 10.051, 10.991], [6.96, 10.434, 7.734], [2.811, 10.194, 10.32], [5.672, 6.67, 8.018], [6.789, 10.482, 6.114], [5.194, 10.15, 5.873], [1.294, 0.7, 8.808], [1.957, 4.326, 14.698], [5.534, 3.272, 6.78], [9.91, 9.49, 12.23], [0.074, 8.82, 6.078], [6.182, 8.06, 8.714], [6.534, 6.389, 6.687], [7.602, 4.289, 5.502], [2.514, 9.981, 6.171], [3.943, 3.288, 6.424], [0.362, 6.47, 14.186], [9.007, 8.393, 6.28], [6.047, 9.456, 13.512], [3.984, 0.674, 8.029], [2.973, 6.073, 6.592], [8.116, 2.613, 7.405], [3.692, 1.853, 5.669], [5.27, 0.293, 16.277], [1.656, 4.231, 9.769], [9.042, 3.619, 8.253], [3.614, 4.779, 5.77], [7.008, 1.477, 5.469], [7.392, 6.431, 10.95], [8.846, 6.849, 5.728], [0.624, 4.322, 12.372], [6.501, 3.985, 11.111], [8.65, 8.45, 7.879], [5.913, 5.393, 8.986], [1.395, 0.596, 10.463], [7.419, 1.651, 10.593], [7.871, 3.122, 11.101], [4.04, 0.29, 15.22], [6.144, 5.453, 10.586], [9.045, 8.134, 12.038], [4.841, 6.49, 18.209], [7.038, 2.917, 6.239], [7.643, 9.634, 10.18], [1.665, 5.462, 7.343], [9.16, 2.74, 17.362], [0.449, 5.949, 24.524], [4.956, 3.852, 18.799], [5.814, 4.023, 20.577], [8.089, 7.691, 22.516], [5.368, 0.695, 22.711], [9.514, 2.011, 20.728], [8.133, 2.439, 24.47], [4.559, 9.471, 20.864], [0.443, 2.45, 24.53], [3.209, 2.74, 19.092], [1.017, 7.962, 20.706], [6.39, 5.391, 17.765], [3.8, 3.684, 15.296], [0.442, 9.452, 24.531], [6.841, 4.19, 24.097], [5.553, 7.69, 19.93], [7.004, 9.4, 20.169], [1.442, 1.557, 18.325], [6.353, 8.094, 12.68], [5.093, 5.936, 20.903], [8.089, 4.188, 22.512], [8.133, 9.436, 24.476], [5.368, 4.195, 22.707], [1.591, 7.701, 24.102], [0.118, 0.697, 22.714], [0.5, 0.776, 20.136], [2.839, 7.706, 22.515], [6.872, 2.255, 20.668], [9.891, 9.422, 20.894], [8.089, 0.687, 22.518], [5.368, 7.698, 22.709], [10.395, 7.628, 19.129], [5.881, 0.57, 20.201], [0.116, 7.7, 22.715], [4.253, 2.446, 22.997], [6.839, 7.691, 24.1], [2.922, 6.596, 12.952], [4.362, 2.582, 20.886], [1.589, 0.7, 24.105], [8.138, 5.935, 24.471], [9.504, 2.444, 22.999], [8.017, 8.983, 17.24], [5.692, 2.443, 24.524], [2.884, 9.452, 24.475], [1.914, 9.856, 20.462], [7.268, 7.086, 19.076], [8.374, 2.609, 19.195], [0.74, 0.076, 16.803], [7.263, 0.339, 16.462], [7.107, 1.054, 18.431], [0.39, 8.53, 16.162], [8.704, 8.734, 19.156], [2.84, 4.198, 22.511], [2.89, 5.95, 24.466], [2.887, 2.453, 24.473], [9.506, 5.944, 22.998], [9.32, 0.132, 15.781], [1.617, 2.608, 20.615], [2.319, 4.711, 19.402], [9.502, 9.447, 23.002], [6.838, 0.69, 24.102], [0.658, 5.934, 21.13], [5.696, 5.944, 24.521], [4.256, 5.947, 22.993], [3.088, 7.108, 15.799], [0.118, 4.195, 22.713], [10.245, 4.087, 19.395], [4.731, 8.928, 18.466], [1.594, 4.198, 24.1], [4.252, 9.447, 23.0], [5.691, 9.443, 24.528], [2.839, 0.704, 22.518], [2.957, 3.487, 17.116], [7.564, 2.039, 15.181], [9.47, 1.733, 14.312], [3.944, 1.839, 14.707], [7.737, 5.919, 16.277], [5.686, 4.243, 16.155], [9.87, 4.061, 14.743], [9.972, 10.449, 18.534], [7.977, 6.325, 13.606], [2.822, 7.655, 19.728], [0.565, 3.613, 16.969], [2.553, 10.225, 15.562], [1.02, 4.34, 20.45], [4.509, 9.667, 14.044], [4.069, 0.821, 19.058], [0.738, 1.768, 15.625], [7.136, 9.498, 14.718], [2.549, 6.688, 17.794], [9.036, 7.885, 15.543], [3.341, 9.625, 19.158], [7.405, 4.373, 19.225], [2.069, 8.051, 14.321], [0.84, 5.656, 17.119], [8.39, 3.119, 12.63], [7.288, 4.48, 14.609]]}, "structure_after_r2SCAN": {"cell_angstrom": [10.5, 10.5, 30.0], "elements": "O O Si O O Si O O O O Si Si O Si O O Si Si Si O Si O O O Si Si O O O O Si Si O O O O Si O O O O O Si O Si Si O Si O O O O Si O O O O O O O O Si O Si Si Si O O Si O O O O O Hf O O O O O O Hf Hf Hf Hf O Hf Hf O O O O O O O Hf O Hf O O O O O O Hf O Hf Hf O O Hf O Hf O O O O O Hf Hf Hf O O Hf O O O Hf O O O Hf Hf O O Hf O O O O Hf Hf O O O O Ce O O O O O O O Ce O V O O O O Ce Ce V O Ce O O Ce", "tags": "1001110011011110011100101001010001101000000101000011000101100111111101012112212121111221111122222121122112221122212211111111222211122122121122221111111111111111111111111", "positions_angstrom": [[3.239, 3.824, 11.816], [4.109, 6.675, 7.598], [1.584, 4.051, 8.121], [8.879, -0.023, 12.371], [1.451, 1.909, 11.196], [1.754, 3.549, 11.241], [2.352, 7.379, 5.845], [8.678, 5.124, 7.739], [2.373, 8.957, 17.748], [8.857, 3.552, 9.867], [1.629, 8.667, 6.566], [7.848, 7.044, 12.194], [0.407, 9.137, 13.454], [2.611, 10.126, 8.647], [6.331, -0.046, 12.377], [1.655, 8.47, 8.192], [7.398, 9.168, 8.654], [0.713, 4.594, 13.924], [7.565, 0.12, 11.368], [4.915, 4.509, 13.672], [3.836, 0.393, 6.423], [2.869, 3.189, 7.654], [4.929, 5.83, 11.354], [0.127, 3.354, 7.957], [3.99, 5.129, 12.47], [7.943, 5.652, 6.374], [7.91, 9.407, 5.554], [0.338, 9.932, 10.922], [6.96, 10.434, 7.734], [2.847, 10.115, 10.274], [5.672, 6.67, 8.018], [6.789, 10.482, 6.114], [5.194, 10.15, 5.873], [1.317, 0.651, 8.772], [2.094, 4.005, 14.598], [5.534, 3.272, 6.78], [10.017, 9.284, 12.15], [0.074, 8.82, 6.078], [6.182, 8.06, 8.714], [6.534, 6.389, 6.687], [7.602, 4.289, 5.502], [2.514, 9.981, 6.171], [3.943, 3.288, 6.424], [0.44, 6.181, 14.174], [9.007, 8.393, 6.28], [6.176, 9.177, 13.395], [3.984, 0.674, 8.029], [2.973, 6.073, 6.592], [8.116, 2.613, 7.405], [3.692, 1.853, 5.669], [5.394, -0.042, 16.117], [1.677, 4.193, 9.76], [9.042, 3.619, 8.253], [3.614, 4.779, 5.77], [7.008, 1.477, 5.469], [7.549, 6.128, 10.908], [8.846, 6.849, 5.728], [0.708, 4.163, 12.33], [6.452, 3.771, 10.973], [8.65, 8.45, 7.879], [5.913, 5.393, 8.986], [1.43, 0.499, 10.418], [7.572, 1.504, 10.611], [7.883, 3.018, 11.062], [4.176, -0.054, 15.054], [6.199, 5.298, 10.552], [9.183, 7.924, 11.887], [4.976, 6.01, 18.041], [7.038, 2.917, 6.239], [7.708, 9.531, 10.182], [1.665, 5.462, 7.343], [9.359, 2.258, 17.185], [0.57, 5.462, 24.32], [5.144, 3.395, 18.618], [6.0, 3.541, 20.415], [8.21, 7.204, 22.312], [5.49, 0.208, 22.507], [9.683, 1.542, 20.546], [8.255, 1.952, 24.266], [4.722, 8.991, 20.661], [0.565, 1.962, 24.326], [3.412, 2.257, 18.913], [1.205, 7.484, 20.552], [6.54, 4.94, 17.641], [3.93, 3.278, 15.125], [0.563, 8.965, 24.327], [6.963, 3.703, 23.893], [5.694, 7.22, 19.758], [7.172, 8.92, 19.983], [1.614, 1.089, 18.188], [6.5, 7.915, 12.439], [5.287, 5.451, 20.7], [8.21, 3.701, 22.308], [8.255, 8.949, 24.272], [5.49, 3.708, 22.503], [1.712, 7.214, 23.898], [0.24, 0.21, 22.51], [0.673, 0.292, 20.016], [2.96, 7.219, 22.311], [7.058, 1.786, 20.489], [10.054, 8.939, 20.713], [8.21, 0.2, 22.314], [5.49, 7.211, 22.505], [10.577, 7.143, 18.968], [6.068, 0.095, 20.076], [0.238, 7.213, 22.511], [4.374, 1.959, 22.792], [6.961, 7.204, 23.896], [2.959, 6.289, 12.886], [4.54, 2.101, 20.687], [1.71, 0.213, 23.901], [8.26, 5.448, 24.266], [9.626, 1.958, 22.795], [8.219, 8.507, 17.05], [5.814, 1.956, 24.32], [3.006, 8.964, 24.271], [2.09, 9.366, 20.264], [7.411, 6.613, 18.868], [8.546, 2.133, 19.024], [0.899, -0.308, 16.697], [7.388, -0.058, 16.321], [7.272, 0.579, 18.274], [0.578, 8.177, 16.004], [8.889, 8.259, 19.001], [2.961, 3.711, 22.307], [3.011, 5.463, 24.262], [3.008, 1.966, 24.269], [9.628, 5.457, 22.794], [9.465, -0.247, 15.679], [1.803, 2.133, 20.448], [2.442, 4.186, 19.113], [9.624, 8.96, 22.798], [6.959, 0.203, 23.898], [0.934, 5.442, 20.945], [5.817, 5.457, 24.317], [4.378, 5.46, 22.789], [3.282, 6.81, 15.652], [0.24, 3.708, 22.509], [10.391, 3.627, 19.251], [4.883, 8.436, 18.253], [1.715, 3.711, 23.896], [4.373, 8.96, 22.796], [5.813, 8.956, 24.324], [2.961, 0.217, 22.314], [3.153, 2.944, 16.91], [7.668, 1.639, 15.093], [9.616, 1.437, 14.348], [4.088, 1.463, 14.454], [7.875, 5.483, 16.107], [5.826, 3.836, 15.966], [10.004, 3.746, 14.699], [10.135, 9.983, 18.399], [8.09, 6.191, 13.553], [3.03, 7.184, 19.575], [0.766, 3.241, 16.923], [2.697, 9.892, 15.426], [1.212, 3.852, 20.266], [4.628, 9.294, 13.908], [4.267, 0.338, 18.879], [0.91, 1.395, 15.5], [7.267, 9.117, 14.595], [2.721, 6.35, 17.621], [9.2, 7.528, 15.371], [3.529, 9.175, 18.97], [7.588, 3.905, 19.057], [2.201, 7.786, 14.231], [1.019, 5.271, 16.935], [8.356, 3.072, 12.606], [7.374, 4.202, 14.455]]}, "run_times": ["melt and quench of 2 cells with the learned potential PET-MAD, 64 runs (169 atoms): 2,076 to 7,426 s each on 4 vCPUs (AMD EPYC, Intel Xeon).", "r²SCAN relaxation, 126 runs (169 atoms): 527 to 4,284 s each on 16 vCPUs (AMD EPYC, Intel Xeon).", "HSE06 single point, 4 runs (169 atoms): 1,064 to 1,341 s each on 16 vCPUs (AMD EPYC, Intel Xeon).", "r²SCAN relaxation, with no result as it passed its time limit: 21,604 s on 16 vCPUs (Intel Xeon)."]}